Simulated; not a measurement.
{"material": "amorphous Hf₇₄Al₂₆ oxynitride with 34% N", "nominal_atomic_percent": {"Al": 10.01, "Hf": 28.48, "N": 20.91, "O": 40.6}, "how_its_cells_were_made": "The learned potential PET-MAD-S 1.6 cooled 6 melts of about 100 atoms (starting temperature 4200 to 4500 K) at 93 to 98 K/ps, with its pressure corrected to DFT's, to 45% of their starting temperature, and then to 300 K in a few ps. VASP, in r²SCAN+rVV10 without spin, then relaxed each glass's atoms and volume at 0 K. Springs kept the hot anions from pairing. So fast a quench leaves more disorder than a real glass has, and the composition may really crystallise or unmix.", "cell": "Number 1 of 6. One cell's values scatter about the glass's.", "atoms_in_the_cell": {"Al": 10, "Hf": 27, "N": 20, "O": 39}, "structure": {"method": "A learned potential's quench, last relaxed in r²SCAN+rVV10 by our DFT code.", "cubic_cell_side_angstrom": 10.487, "positions_angstrom": {"Al": [[1.9, 5.76, 0.48], [5.27, 1.01, 8.28], [2.02, 7.75, 5.37], [10.25, 6.05, 6.5], [8.32, 8.61, 1.5], [9.39, 0.74, 2.76], [7.1, 5.92, 0.74], [6.3, 0.23, 2.53], [8.0, 2.15, 8.36], [5.27, 7.85, 1.41]], "Hf": [[6.46, 2.95, 0.44], [4.2, 2.24, 3.95], [7.28, 8.47, 7.17], [1.61, 0.27, 4.38], [2.55, 4.91, 6.47], [0.65, 0.21, 10.46], [1.58, 8.2, 2.31], [7.18, 3.31, 3.42], [4.67, 8.86, 4.79], [4.13, 5.58, 3.3], [3.81, 0.55, 0.64], [5.5, 3.8, 6.31], [10.15, 7.52, 9.63], [9.59, 3.14, 0.01], [9.58, 5.56, 2.19], [1.76, 2.82, 1.94], [10.17, 10.12, 7.16], [2.82, 8.63, 9.46], [2.8, 0.18, 7.2], [7.24, 0.98, 5.72], [3.22, 3.17, 9.17], [9.61, 8.44, 4.33], [4.87, 5.9, 9.33], [0.23, 2.8, 7.45], [7.86, 5.32, 8.36], [7.32, 6.21, 4.59], [10.11, 3.41, 4.38]], "N": [[0.19, 4.32, 6.04], [4.24, 4.86, 7.7], [5.83, 2.02, 2.18], [2.27, 9.48, 0.73], [8.66, 4.76, 3.93], [8.12, 4.04, 1.39], [2.25, 1.86, 0.11], [5.91, 4.87, 4.1], [8.49, 7.34, 2.93], [9.02, 3.65, 8.59], [3.59, 3.72, 5.19], [6.45, 2.26, 7.49], [1.06, 1.1, 6.39], [6.45, 4.76, 9.82], [1.73, 3.79, 8.12], [6.01, 2.35, 4.89], [0.13, 9.83, 3.09], [1.14, 9.64, 8.62], [4.01, 10.21, 9.01], [8.61, 1.83, 4.09]], "O": [[5.2, 9.74, 1.55], [8.77, 6.21, 0.05], [7.81, 1.79, 10.11], [3.35, 4.85, 10.33], [6.22, 7.76, 5.58], [3.32, 8.77, 6.44], [3.55, 0.54, 5.17], [8.98, 8.8, 8.28], [0.97, 2.01, 3.67], [6.21, 10.15, 7.21], [1.63, 6.87, 9.55], [0.7, 4.32, 0.52], [0.61, 4.38, 2.92], [8.52, 9.63, 5.7], [9.63, 6.26, 8.13], [2.98, 1.08, 2.61], [0.41, 6.89, 1.2], [6.05, 10.25, 4.23], [4.97, 7.67, 3.19], [8.87, 1.26, 7.1], [1.38, 6.68, 6.63], [9.68, 9.13, 0.4], [2.74, 6.53, 1.93], [2.68, 8.91, 3.91], [7.16, 5.05, 6.5], [4.35, 7.6, 10.33], [0.71, 7.22, 4.0], [3.29, 6.49, 4.95], [10.18, 1.62, 1.38], [5.49, 5.91, 1.52], [0.71, 9.12, 5.69], [3.42, 3.73, 2.51], [6.94, 7.81, 0.76], [4.98, 1.93, 9.92], [10.35, 1.56, 9.2], [7.97, 10.24, 2.18], [3.83, 1.88, 7.57], [8.93, 7.04, 5.8], [6.53, 7.04, 8.36]]}}, "density": {"method": "The volume that VASP's r²SCAN+rVV10 gave after the learned potential's quench.", "known_error": "It was 4% from the measured density (root mean square) in 45 oxide glasses and dense films.", "g_per_cm3": 8.63}, "thermal_conductivity": {"method": "Calculated by the harmonic theory of Allen and Feldman, in r²SCAN+rVV10 without spin, by our plane-wave PAW DFT code. That relaxed the cell's atoms again at its volume, to 0.003 eV/Å, and found its force constants by perturbation theory, at 500 eV and Γ. They were interpolated to 4×4×4 wavevectors, with the long-ranged forces of the Born charges. A mode's diffusivity sums its couplings to the others by the heat flux, and we gave that sum's delta function a Gaussian's standard deviation of 1.3 meV, which is four spacings of the lower half of the modes. The modes have Bose–Einstein statistics, and the structure is frozen at every temperature. Anharmonicity, the long free paths of sound waves, any electrons' heat and a film's interfaces are left out.", "known_error": "It usually reads low, and it failed its check on films. For about 55 bulk oxide glasses at room temperature, it gave a median 0.8 of the measured value, and 0.65 to 1.1 for eight in ten. About a quarter of those were measured as diffusivities, which we multiplied by our own heat capacities. For 19 oxide and nitride films the median was 0.8 too, but that range was 0.5 to 1.6, and it predicted the changes between one laboratory's films no better than assuming none. In–Zn and In–Ga–Zn oxides read 0.45 to 0.75, and no oxide of Hf or Zr could be checked. Other temperatures are nearly unchecked, and the cold values can be much lower still, as Si₃N₄'s was at 100 K.", "at_300_k_w_per_m_k": 0.763, "along_x_y_and_z_at_300_k_w_per_m_k": [0.776, 0.783, 0.731], "by_temperature_w_per_m_k": {"100 K": 0.353, "150 K": 0.495, "200 K": 0.61, "250 K": 0.698, "300 K": 0.763, "400 K": 0.846, "500 K": 0.894, "600 K": 0.923}}, "dielectric_response": {"method": "Perturbation theory in r²SCAN+rVV10 by our DFT code, on a shifted 2×2×2 mesh, with the ions' part from the harmonic modes at Γ. One soft mode can dominate that part in a cell.", "known_error": "These weren't themselves checked against measurements. In 356 oxide cells both constants were a median 2% above those of a method in VASP, whose static constant erred by about 25% against measured oxides. That one was 1.6 to 1.8 times too high for five of nine films with much La or Zr, and only 0.4 to 0.6 of the four highest measured constants, those of Nb₂O₅, SrTa₂O₆, LaLuO₃ and a bismuth borate.", "electronic_dielectric_constant": 5.06, "static_dielectric_constant": 21.6, "mean_born_charges_e": {"Al": 3.03, "Hf": 4.8, "N": -3.08, "O": -2.52}}, "run_times": ["r²SCAN+rVV10 relaxation, perturbation theory with a field and Allen–Feldman sums in our DFT code (96 atoms): 789 s on 16 vCPUs (AMD EPYC)."]}